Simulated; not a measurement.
{"formula": "TiCrIrGa", "space_group": "F-43m", "property": "band gap", "method": {"name": "HSE06, without phonons or spin–orbit coupling", "program": "dft", "known_error": "In our tests HSE06 closed several narrow gaps, of up to 0.3 eV, and an optical one of 0.75 eV. A zero can also be false where the real crystal has a lower symmetry."}, "notes": ["The remaining notes are on the crystal's structure and ground state.", "r²SCAN puts the magnetic metals Cr, Fe and Co too low in energy beside many of their compounds, so one that has been made can seem unstable, most of all where that element is among its competing phases.", "r²SCAN can give a metal moments that are too large, or that the real one lacks, and can choose the wrong order."], "caution": "Some of these results are doubtful; see the notes after them.", "structure": {"cell": {"a": 6.091}, "sites": [["Ti", "4a", 0, 0, 0], ["Cr", "4c", 0.25, 0.25, 0.25], ["Ir", "4d", 0.75, 0.75, 0.75], ["Ga", "4b", 0.5, 0.5, 0.5]], "relaxed_in": "r²SCAN", "starting_structure": "a calculated one from the Open Quantum Materials Database"}, "values": {"band_gap_eV": 0.0}, "ground_state": {"method": "r²SCAN", "program": "dft", "energy_above_hull_meV_per_atom": 96, "band_gap_eV": 0.0, "band_gap_with_spin_orbit_eV": 0.0, "magnetic_order": "antiferromagnetic", "kind_of_order_is_decided_in_this_method": false}, "notes_on_the_results": {"notes": ["The bands touch, cross or nearly do, so any gap is under 0.05 eV.", "The band edges aren't followed once the gap has closed, so how far the bands overlap or have crossed is unknown.", "The moments change markedly in HSE06: one on Cr is 3.30 μB, against 1.76 μB in r²SCAN.", "In a metal a hybrid usually overstates the moments of d electrons, so the larger moment needn't be the right one.", "The remaining notes are on the crystal's structure and ground state.", "The magnetic order is undecided, since the lowest states are too close to rank with confidence.", "In its magnetic order, a distortion strains the crystal by up to 0.3% and shifts atoms by up to 0.06 Å, which is averaged out in the structure that is given.", "Spin–orbit coupling takes the ground state's density of states at the Fermi level from 0.61 to 0.31 per eV per atom. So large a change may come from a sharp peak, and is then unreliable."]}, "run_times": {"this_property": ["HSE06 single point with band energies (16 atoms, 100 k-points, bands at 3 k-points, spin-polarised): 2.9 min on 16 vCPUs (AMD EPYC).", "HSE06 single point (16 atoms, 100 k-points, spin-polarised): 2.0 min on 16 vCPUs (AMD EPYC).", "Together these used 77 vCPU-minutes."]}}